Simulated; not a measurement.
{"formula": "Zn4In2O7", "space_group": "P6_3/mmc", "property": "large polarons", "method": {"name": "r²SCAN, by Fröhlich's model and Feynman's solution of it, from the band masses, the Born charges and the vibrations at Γ", "program": "dft", "known_error": "In our tests on six simple semiconductors and halides, the electrons' coupling lay within 20% of the value that follows from measurements in five (listed by Devreese, arXiv:cond-mat/0004497) and was half of it in CuCl (whose measured phonon we took from memory), and holes, edges of d or f bands and compounds of Pb, Bi or Po weren't tested."}, "notes": ["Spin–orbit coupling is left out. Where an edge is made of the levels of In, other than s levels, it can change that carrier's mass severalfold, and the other values change with the mass.", "Masses are in electron masses, at the polar phonons' energy from each band edge, and α is the Fröhlich coupling. The model leaves out short-range forces, which can trap a carrier whatever its α.", "The remaining notes are on the crystal's structure and ground state.", "The gap of an oxide of Zn, Cd, In or tetravalent Sn in r²SCAN is often half the real one."], "caution": "Some of these results are doubtful; see the notes after them.", "values": {"electron_frohlich_coupling": 1.1, "electron_polaron_binding_meV": 59, "electron_polaron_mass_m_e": 0.25, "hole_frohlich_coupling": 5.24, "hole_polaron_binding_meV": 295, "hole_polaron_mass_m_e": null, "mean_longitudinal_polar_phonon_meV": 53}, "structure": {"cell": {"a": 3.388, "c": 33.008}, "sites": [["Zn", "4e", 0, 0, 0.1665], ["Zn", "4f", "1/3", "2/3", 0.0906], ["In", "2a", 0, 0, 0], ["In", "2c", "1/3", "2/3", 0.25], ["O", "2b", 0, 0, 0.25], ["O", "4e", 0, 0, 0.1071], ["O", "4f", "1/3", "2/3", 0.0314], ["O", "4f", "1/3", "2/3", 0.1836]], "relaxed_in": "r²SCAN", "starting_structure": "a calculated one from the Alexandria database"}, "ground_state": {"method": "r²SCAN", "program": "dft", "energy_above_hull_meV_per_atom": 79, "magnetic_order": "none"}, "notes_on_the_results": {"notes": ["ε∞ is 4.46 and ε₀ is 13.3, and 1/ε∞ − 1/ε₀, as a mean over directions, is 0.147. The longitudinal polar modes that screen most lie between 29 and 76 meV.", "Electrons, at Γ: the conductivity mass is 0.20, and α uses ⟨√m⟩² = 0.21. Summed over the polar modes, α is 1.10, and with a mean phonon of 53 meV the length √(ħ/2mω) is 18.6 Å. The polaron is bound by 59.4 meV, and its mass is 0.25.", "Holes, at Γ: the conductivity mass is 3.7, and α uses ⟨√m⟩² = 4.3, over 8 bands. Summed over the polar modes, α is 5.24, and with a mean phonon of 52 meV the length √(ħ/2mω) is 4.1 Å. The polaron is bound by 295 meV, and its mass is 68. With the band's anisotropy, the coupling is taken to add to the polaron's mass as α = 7.32 would in a round band. The bands' mixing, which is left out, would make the polaron heavier. By direction and band, the masses run from about 0.27 to 66 or more, so one mass stands for them only roughly. The polaron's mass counts as no value, since at so strong a coupling it rises steeply with any error in α, and the carrier may trap itself.", "With so narrow a calculated gap, ε∞ and a light band's mass can be far off, and the polarons' values with them."]}, "run_times": {"this_property": ["r²SCAN DFPT Γ-point phonons, permittivity and Born charges with their ground state (26 atoms, 81 k-points, further k-points of its own for the field's response): 2.8 min on 16 vCPUs (AMD EPYC).", "r²SCAN single point with band energies (26 atoms, 49 k-points, bands at 42 k-points): 10 s on 16 vCPUs (AMD EPYC).", "Together these used 47 vCPU-minutes."]}}